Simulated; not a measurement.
{"material": "amorphous SiO₂/largely crystalline HfO₂ with an oxide layer of 50% V and 50% W", "family": "dipole layers between amorphous silica and largely crystalline hafnia", "design": {"dopant": "V", "codopant": "W", "share": 50}, "added_cations_1e14_per_cm2": {"V": 3.63, "W": 3.63}, "method": "Learned potentials made this structure. NEP89 quenched the two films, and PET-MAD relaxed them, and then, with every mass set to 25 u, melted the middle of the stack at 5000 K, held it at 3200 K for 4.5 ps, cooled it to 1400 K in 9 ps and then to 100 K, and relaxed it. r²SCAN at 500 eV (PAW, Γ point, dipole correction) then relaxed it for up to 12 steps, towards 0.12 eV/Å. Atoms tagged 0 stayed where the potentials put them, and those tagged 2 moved as one body. The undoped stacks' and crystalline oxides' values were calculated beforehand in the DFT code, with the same PAW files. A threshold shift is the vacuum step of a blank, which is the same stack with a layer of HfO₂, less this stack's. Each film's order is measured by the strongest Bragg peak of its outermost 12 cations, which is 1 in a perfect crystal. With only that many atoms, even a glass has a sizeable peak by chance. They are mostly atoms that are held during the melt, so either film can be less ordered nearer the layer. A cell counts only if a chain of bonds to oxygen joins the silica to the hafnia. By our own rule, a bond is within 1.25 times the sum of two covalent radii, or 3.1 Å for Ag, Cd, Hg, Tl, Pb, Bi and Po. This test wasn't applied to the blank's cells, or to those of the check against measurements.", "check_against_measurements": "This method missed its check: for six elements, differences between mean shifts were 0.32 V off, where 0.25 was allowed and predicting no change gives 0.44. That supports a large change's direction, and not its size. The other quantities are unchecked. No measured shift was compared for V. No measured shift was compared for W.", "limits": "There is no silicon channel, gate metal or fixed charge, and the layer was put at the interface by hand. The potentials have no explicit long-range electrostatics. PET-MAD's energies favour large dipoles more than r²SCAN's do, so it probably exaggerates differences between layers. The slab's free faces can set its gap. The melt's height is fixed by an assumed volume for each oxide, which the added thickness mostly repeats.", "zero_of_the_shifts": "The blank only adds HfO₂ to HfO₂, which should shift nothing, yet its vacuum step lies 0.26 ± 0.05 V from that of the stack with no layer, for an unknown cause. So the zero of these shifts is unsure by about that much, and those from the blank were mostly more negative than the measured ones. This layer's mean shift is negative from the blank and positive from the stack with no layer, so the calculation doesn't show which way it moves a threshold.", "threshold_shift_of_all_cells_V": {"mean": -0.227, "standard_error": 0.069, "cells": 107, "mean_from_the_stack_with_no_layer": 0.031}, "r2SCAN": {"vacuum_step_hafnia_less_silica_eV": -1.311, "slab_gap_eV": 2.869, "highest_filled_state_shares": {"O": 0.95, "Si": 0.0, "Hf": 0.04, "W": 0.0, "V": 0.0}, "lowest_empty_state_shares": {"O": 0.31, "Si": 0.0, "Hf": 0.02, "W": 0.22, "V": 0.45}, "threshold_shift_V": -0.273, "largest_force_left_eV_per_angstrom": 0.279, "dopants": {"V": {"effective_coordination_number": 3.6, "oxygen_bond_angstrom": 1.694, "share_of_its_oxygens_on_Si": 0.13, "share_of_its_oxygens_on_Hf": 0.53}, "W": {"effective_coordination_number": 4.6, "oxygen_bond_angstrom": 1.849, "share_of_its_oxygens_on_Si": 0.12, "share_of_its_oxygens_on_Hf": 0.65}}, "strongest_Bragg_peak_of_the_outermost": {"Hf": 1.0, "Si": 0.69}, "fewest_bonds_to_cut_to_part_the_films": 4, "Si_O_Si_bridges": 46, "oxygens_on_one_Si": 4, "O_O_bonds": 0}, "structure_from_the_learned_potentials": {"cell_angstrom": [10.5, 10.5, 30.0], "elements": "O O Si O O O O Si O O O Si O O O Si O Si Si O O O O O O O Si O Si Si O O O Si O O Si O Si O Si O O O O Si O O Si O Si O O O O Si O O Si O O Si Si O O Si Si O Si Si O O O Hf O Hf O Hf Hf Hf Hf Hf O O O O O Hf O O O O O O O Hf O Hf O Hf O Hf O O Hf O Hf O Hf O O O Hf O O O O Hf O O O O O Hf O Hf Hf O O O Hf O Hf O O O O Hf O Hf O O O O O O O O O O O O W O O O V O O O O W O O O V V W O O O W V O", "tags": "011101100111100111110100110110010101000001100110000011000111101100001101111222121222221211121211222122211122121111222122121211211211111122222121111111111111111111111111111111", "positions_angstrom": [[8.967, 6.445, 8.058], [9.893, 10.337, 12.945], [2.067, 2.883, 11.484], [4.947, 6.687, 9.698], [9.405, 0.626, 7.944], [7.471, 5.664, 11.895], [9.291, 4.884, 10.184], [9.169, 3.607, 6.189], [5.308, 5.463, 5.231], [5.967, 1.914, 10.793], [8.324, 8.41, 12.215], [7.36, 7.266, 11.588], [3.317, 7.778, 11.472], [7.286, 8.563, 7.822], [1.901, 3.538, 7.471], [0.585, 0.328, 11.943], [7.452, 0.582, 12.529], [2.016, 4.336, 8.854], [9.434, 10.494, 9.404], [2.715, 9.525, 9.543], [4.008, 9.13, 7.311], [3.606, 4.691, 9.008], [6.119, 5.39, 7.663], [0.86, 5.498, 8.732], [4.407, 10.26, 11.291], [3.42, 0.806, 16.653], [3.455, 10.267, 8.306], [8.156, 2.982, 11.555], [3.07, 9.335, 11.12], [6.698, 5.622, 6.111], [3.082, 10.198, 5.149], [0.154, 0.358, 10.378], [2.336, 0.606, 7.483], [8.33, 9.822, 13.035], [7.866, 4.524, 5.764], [1.073, 1.846, 12.241], [9.377, 0.523, 6.318], [7.292, 7.122, 5.756], [1.704, 3.716, 5.869], [3.676, 7.601, 5.016], [1.979, 0.696, 5.888], [1.851, 9.825, 12.06], [5.838, 7.629, 11.962], [3.804, 6.419, 7.195], [4.608, 0.813, 8.829], [3.55, 4.74, 13.242], [8.121, 0.638, 10.084], [8.884, 2.026, 5.865], [8.414, 7.812, 8.733], [9.402, 3.874, 7.774], [4.685, 5.792, 8.386], [0.396, 0.261, 5.74], [1.478, 3.432, 10.081], [2.247, 4.159, 12.468], [2.661, 4.949, 5.306], [9.754, 5.168, 8.679], [0.123, 4.007, 5.507], [8.826, 1.185, 16.497], [7.461, 1.552, 11.244], [4.437, 5.389, 12.03], [7.612, 7.343, 10.019], [7.172, 8.71, 6.188], [8.598, 4.536, 11.579], [3.427, 2.134, 11.014], [8.358, 9.813, 5.819], [4.127, 9.036, 5.694], [3.829, 6.07, 5.612], [2.122, 2.226, 5.312], [4.608, 6.82, 11.29], [4.597, 1.165, 10.468], [5.762, 9.239, 5.522], [9.524, 8.883, 9.183], [7.428, 4.573, 21.311], [9.508, 9.88, 17.301], [2.215, 1.993, 18.874], [3.94, 9.436, 23.45], [0.438, 5.555, 24.93], [2.187, 1.6, 24.553], [4.021, 8.452, 19.78], [7.435, 4.192, 23.46], [5.665, 5.886, 20.893], [2.188, 6.852, 24.558], [9.178, 5.603, 22.978], [7.44, 8.0, 24.984], [9.176, 0.352, 22.967], [0.438, 7.998, 24.98], [3.876, 9.7, 21.36], [0.437, 4.189, 23.455], [7.436, 9.701, 21.299], [5.439, 7.954, 15.263], [3.914, 6.996, 21.213], [5.69, 8.322, 23.169], [9.263, 8.373, 15.993], [2.186, 5.602, 22.974], [5.783, 2.132, 19.452], [9.288, 0.566, 20.874], [7.435, 2.747, 24.982], [7.437, 9.438, 23.45], [9.184, 3.076, 23.166], [0.504, 3.273, 19.63], [9.187, 8.322, 23.166], [0.436, 9.437, 23.451], [7.432, 0.305, 24.924], [0.68, 4.352, 21.343], [6.378, 4.896, 17.174], [8.546, 4.892, 16.359], [9.183, 1.602, 24.552], [5.686, 3.076, 23.168], [2.14, 0.47, 20.879], [5.689, 5.604, 22.976], [3.806, 1.739, 20.865], [6.224, 4.127, 15.349], [7.308, 8.602, 19.608], [0.599, 1.756, 20.964], [3.939, 0.302, 24.923], [2.189, 3.073, 23.163], [0.438, 2.746, 24.975], [7.522, 3.138, 19.816], [5.685, 0.353, 22.964], [3.938, 7.997, 24.98], [7.485, 1.695, 21.228], [2.188, 8.323, 23.166], [8.905, 9.929, 19.22], [5.689, 6.851, 24.563], [2.722, 7.871, 16.382], [4.031, 3.238, 19.389], [5.685, 1.598, 24.553], [0.794, 5.965, 17.498], [4.043, 4.458, 21.184], [0.429, 0.305, 24.923], [5.658, 0.702, 20.886], [4.037, 3.436, 14.076], [2.191, 5.781, 20.85], [0.772, 0.395, 16.986], [5.666, 7.32, 19.38], [0.266, 6.072, 14.944], [7.434, 5.556, 24.94], [9.186, 6.853, 24.562], [3.934, 2.745, 24.982], [3.938, 4.189, 23.457], [2.184, 0.35, 22.97], [2.461, 7.174, 19.218], [3.937, 5.555, 24.932], [4.563, 6.003, 16.802], [7.041, 6.77, 16.94], [9.26, 4.615, 19.627], [3.403, 6.004, 14.295], [0.455, 9.791, 21.319], [2.64, 9.914, 19.067], [7.566, 3.242, 17.721], [9.595, 4.81, 12.832], [9.239, 2.087, 19.441], [9.116, 2.964, 16.616], [2.273, 4.426, 19.351], [8.062, 6.666, 14.529], [4.593, 3.39, 17.266], [4.976, 2.936, 15.539], [0.105, 3.237, 17.491], [7.448, 7.068, 21.233], [7.584, 9.447, 14.425], [0.185, 6.771, 20.976], [9.051, 6.105, 20.707], [9.518, 3.3, 14.875], [8.742, 7.098, 19.232], [5.6, 9.814, 19.43], [2.277, 0.606, 17.734], [1.522, 7.352, 17.691], [7.436, 8.163, 15.826], [7.346, 9.254, 17.308], [5.84, 4.66, 19.224], [0.394, 8.545, 18.011], [9.293, 5.322, 14.615], [4.036, 7.006, 15.612], [5.702, 1.547, 15.363]]}, "structure_after_r2SCAN": {"cell_angstrom": [10.5, 10.5, 30.0], "elements": "O O Si O O O O Si O O O Si O O O Si O Si Si O O O O O O O Si O Si Si O O O Si O O Si O Si O Si O O O O Si O O Si O Si O O O O Si O O Si O O Si Si O O Si Si O Si Si O O O Hf O Hf O Hf Hf Hf Hf Hf O O O O O Hf O O O O O O O Hf O Hf O Hf O Hf O O Hf O Hf O Hf O O O Hf O O O O Hf O O O O O Hf O Hf Hf O O O Hf O Hf O O O O Hf O Hf O O O O O O O O O O O O W O O O V O O O O W O O O V V W O O O W V O", "tags": "011101100111100111110100110110010101000001100110000011000111101100001101111222121222221211121211222122211122121111222122121211211211111122222121111111111111111111111111111111", "positions_angstrom": [[8.967, 6.445, 8.058], [10.059, 10.395, 12.809], [2.301, 2.906, 11.561], [5.004, 6.739, 9.645], [9.405, 0.626, 7.944], [7.774, 5.688, 12.089], [9.262, 4.806, 10.156], [9.169, 3.607, 6.189], [5.308, 5.463, 5.231], [6.102, 1.819, 10.798], [8.429, 8.416, 12.265], [7.515, 7.24, 11.646], [3.447, 7.733, 11.494], [7.286, 8.563, 7.822], [1.901, 3.538, 7.471], [0.766, 0.356, 11.839], [7.54, 0.508, 12.618], [2.039, 4.352, 8.866], [9.543, 10.49, 9.399], [2.784, 9.474, 9.548], [4.008, 9.13, 7.311], [3.63, 4.698, 8.998], [6.119, 5.39, 7.663], [0.86, 5.498, 8.732], [4.533, 10.198, 11.262], [4.686, 0.49, 16.605], [3.455, 10.267, 8.306], [8.215, 2.96, 11.707], [3.19, 9.282, 11.109], [6.698, 5.622, 6.111], [3.082, 10.198, 5.149], [0.349, 0.353, 10.266], [2.336, 0.606, 7.483], [8.557, 9.828, 13.055], [7.866, 4.524, 5.764], [1.239, 1.86, 12.196], [9.377, 0.523, 6.318], [7.292, 7.122, 5.756], [1.704, 3.716, 5.869], [3.676, 7.601, 5.016], [1.979, 0.696, 5.888], [1.989, 9.818, 12.039], [5.971, 7.546, 11.979], [3.804, 6.419, 7.195], [4.608, 0.813, 8.829], [4.139, 4.613, 13.234], [8.309, 0.633, 10.209], [8.884, 2.026, 5.865], [8.414, 7.812, 8.733], [9.402, 3.874, 7.774], [4.685, 5.792, 8.386], [0.396, 0.261, 5.74], [1.643, 3.594, 10.244], [2.724, 3.947, 12.743], [2.661, 4.949, 5.306], [9.754, 5.168, 8.679], [0.123, 4.007, 5.507], [10.11, 1.033, 16.422], [7.574, 1.508, 11.345], [4.661, 5.286, 11.837], [7.699, 7.298, 10.064], [7.172, 8.71, 6.188], [8.764, 4.48, 11.634], [3.571, 2.103, 10.981], [8.358, 9.813, 5.819], [4.127, 9.036, 5.694], [3.829, 6.07, 5.612], [2.122, 2.226, 5.312], [4.744, 6.792, 11.247], [4.716, 1.11, 10.455], [5.762, 9.239, 5.522], [9.543, 8.878, 9.177], [8.771, 4.428, 21.237], [10.761, 9.692, 17.196], [3.552, 1.827, 18.778], [5.312, 9.314, 23.4], [1.811, 5.433, 24.879], [3.56, 1.477, 24.503], [5.354, 8.284, 19.739], [8.808, 4.07, 23.41], [7.01, 5.726, 20.833], [3.561, 6.73, 24.508], [10.551, 5.48, 22.928], [8.813, 7.878, 24.934], [10.548, 0.229, 22.916], [1.81, 7.875, 24.93], [5.234, 9.556, 21.31], [1.81, 4.067, 23.405], [8.807, 9.564, 21.249], [6.533, 7.634, 15.153], [5.259, 6.847, 21.167], [7.063, 8.199, 23.119], [10.372, 8.347, 15.718], [3.559, 5.479, 22.924], [7.126, 1.977, 19.397], [10.636, 0.411, 20.805], [8.808, 2.625, 24.932], [8.81, 9.316, 23.4], [10.557, 2.953, 23.116], [1.844, 3.123, 19.55], [10.559, 8.2, 23.116], [1.809, 9.315, 23.401], [8.805, 0.183, 24.874], [2.019, 4.208, 21.28], [7.559, 4.699, 17.063], [9.712, 4.75, 16.262], [10.556, 1.479, 24.502], [7.058, 2.953, 23.118], [3.485, 0.321, 20.836], [7.062, 5.482, 22.926], [5.147, 1.59, 20.795], [7.376, 3.96, 15.201], [8.661, 8.434, 19.568], [1.954, 1.616, 20.884], [5.312, 0.18, 24.873], [3.562, 2.95, 23.113], [1.81, 2.623, 24.925], [8.867, 2.981, 19.748], [7.057, 0.23, 22.914], [5.311, 7.874, 24.93], [8.838, 1.558, 21.168], [3.56, 8.2, 23.116], [10.259, 9.766, 19.157], [7.062, 6.729, 24.512], [4.0, 7.799, 16.42], [5.363, 3.069, 19.324], [7.058, 1.476, 24.503], [2.229, 5.742, 17.273], [5.394, 4.313, 21.134], [1.802, 0.182, 24.872], [7.01, 0.551, 20.83], [4.948, 3.415, 13.978], [3.537, 5.626, 20.797], [2.024, 0.202, 16.982], [7.01, 7.161, 19.36], [1.279, 5.881, 14.538], [8.807, 5.433, 24.89], [10.559, 6.73, 24.512], [5.307, 2.622, 24.932], [5.31, 4.066, 23.406], [3.557, 0.227, 22.92], [3.747, 7.013, 19.189], [5.31, 5.432, 24.882], [5.674, 5.712, 16.677], [8.145, 6.596, 16.889], [10.615, 4.449, 19.566], [4.244, 5.888, 14.281], [1.814, 9.655, 21.272], [3.932, 9.728, 19.04], [8.833, 3.073, 17.641], [10.006, 4.625, 12.683], [10.575, 1.93, 19.38], [10.355, 2.816, 16.524], [3.613, 4.268, 19.298], [9.091, 6.56, 14.5], [5.829, 3.184, 17.172], [6.01, 2.894, 15.369], [1.349, 3.096, 17.393], [8.827, 6.914, 21.206], [8.258, 9.437, 14.593], [1.532, 6.64, 20.915], [10.409, 5.943, 20.652], [10.716, 3.178, 14.773], [10.075, 6.906, 19.165], [6.944, 9.65, 19.404], [3.553, 0.395, 17.696], [2.818, 7.165, 17.64], [8.569, 7.997, 15.782], [8.638, 8.992, 17.358], [7.126, 4.499, 19.136], [1.566, 8.267, 17.82], [10.266, 5.141, 14.457], [5.13, 6.78, 15.541], [6.581, 1.463, 15.084]]}, "notes_on_the_results": {"note": "This is one small cell. Its step scatters from cell to cell by 0.6 to 1.2 V, depending on the layer, so only the mean of many is a prediction. A state's shares are as the DFT code divides it among the atoms, and another division would give other shares. In 26 of the 107 cells in the mean, cutting 3 bonds or fewer would part the two films. The other 81 have a mean shift of −0.27 ± 0.08 V."}, "run_times": ["melt and quench of 2 cells with the learned potential PET-MAD, 64 runs (174 atoms): 2,150 to 5,982 s each on 4 vCPUs (AMD EPYC, Intel Xeon).", "r²SCAN relaxation, 128 runs (174 atoms): 134 to 1,128 s each on 16 vCPUs (AMD EPYC, Intel Xeon).", "HSE06 single point (174 atoms): 727 s on 16 vCPUs (AMD EPYC)."]}